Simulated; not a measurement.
{"formula": "Ca3SbP", "space_group": "Pmma", "property": "electric field gradients and quadrupole couplings", "method": {"name": "r²SCAN+rVV10", "program": "dft", "known_error": "In our tests on 74 crystals, 83 quadrupole couplings of various elements lay typically 10% from the measured ones, and within 25% four times in five, though small ones can be far off."}, "notes": ["The gradients are for atoms at rest. Vzz is the tensor's principal value of largest size. A coupling is the size of eQVzz/h, for the isotope's tabulated quadrupole moment Q (Stone, IAEA, INDC(NDS)-0833, 2021). A site's number counts its element's sites in the structure's order.", "Spin–orbit coupling is left out, which can move the gradients at and beside Sb. In our tests it moved some heavy elements' by next to nothing, and Bi's in Bi₂Se₃ by over half."], "caution": "Some of these results are doubtful; see the notes after them.", "structure": {"cell": {"a": 6.565, "b": 5.324, "c": 8.377}, "sites": [["Ca", "2a", 0, 0, 0], ["Ca", "2e", 0.25, 0, 0.3771], ["Ca", "2f", 0.25, 0.5, 0.7659], ["Sb", "2f", 0.25, 0.5, 0.162], ["P", "2e", 0.25, 0, 0.7061]], "relaxed_in": "r²SCAN+rVV10", "starting_structure": "a calculated one from the Alexandria database"}, "values": {"sites": {"Ca1": {"Vzz_1e21_V_per_m2": -3.21, "asymmetry": 0.64, "isotope": "43Ca", "quadrupole_coupling_size_MHz": 3.17, "highest_NQR_line_MHz": 0.649}, "Ca2": {"Vzz_1e21_V_per_m2": -2.2, "asymmetry": 0.27, "isotope": "43Ca", "quadrupole_coupling_size_MHz": 2.17, "highest_NQR_line_MHz": 0.461}, "Ca3": {"Vzz_1e21_V_per_m2": -6.36, "asymmetry": 0.44, "isotope": "43Ca", "quadrupole_coupling_size_MHz": 6.28, "highest_NQR_line_MHz": 1.32}, "Sb": {"Vzz_1e21_V_per_m2": 9.05, "asymmetry": 0.92, "Vzz_axis": "along b", "isotope": "121Sb", "quadrupole_coupling_size_MHz": 119, "highest_NQR_line_MHz": 31.8}, "P": {"Vzz_1e21_V_per_m2": -3.7, "asymmetry": 0.76}}}, "ground_state": {"method": "r²SCAN+rVV10", "program": "dft", "energy_above_hull_meV_per_atom": 57, "magnetic_order": "none"}, "notes_on_the_results": {"notes": ["By Löwdin's projections, Sb's p orbital along the axis of Vzz holds 1.36 electrons, and the two across it 1.45 each on average. These counts move charge from anions to cations, so they compare only between sites with like neighbours, and to about 0.03 electron. In our tests an imbalance of under 0.2 electron followed the gradient poorly.", "At Ca1, Ca2, Ca3 and P, a coarser mesh of k-points may change the gradient by up to a quarter, or by 0.04 × 10²¹ V/m² where it is small.", "Where the asymmetry is near 1, Vzz's sign and axis say little.", "The remaining notes are on the crystal's structure and ground state.", "The crystal lies 57 meV per atom above another structure of this formula, one from Alexandria in space group Pnma.", "The ground state's bands, in r²SCAN+rVV10, touch or overlap only slightly, and that functional can close a real gap."]}, "run_times": {"this_property": ["r²SCAN+rVV10 single point with electric field gradients, 2 runs (10 atoms): 18 s (630 k-points) and 29 s (1,386 k-points) on 16 vCPUs (Intel Xeon).", "r²SCAN+rVV10 single point (10 atoms, 320 k-points): 14 s on 16 vCPUs (Intel Xeon).", "Together these used 16 vCPU-minutes."]}}